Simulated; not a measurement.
{"formula": "Sc4GeCSb", "space_group": "Cmcm", "property": "relaxed structure and formation energy", "method": {"name": "r²SCAN", "program": "dft", "known_error": "On alloys and other crystals with few anions or none in our tests, it missed measured formation enthalpies by 0.05 eV per atom and volumes by 1.5% on average. Its competing phases and elements may have used any of our builds. Put on one zero, their energies agreed within 0.13 meV per atom in nine of ten, but about one magnetic run in fifty ended in another state."}, "notes": ["A learned potential took the relaxation's first steps, and DFT finished it. No distortion of lower symmetry was looked for, except any that an order of spins or orbitals brings, so the crystal may be unstable against one.", "The values with spin–orbit coupling rest on a further run, with no atom moved. All the others leave it out.", "The hull is built from a list of measured and predicted phases of these elements, in the same method. Most of those were relaxed by a learned potential and then loosely by DFT, which in a few left the potential's cell as it was.", "In our tests the cohesive energies of 22 transition metals missed by 0.4 eV per atom on average, and a compound carries its elements' errors in proportion.", "The states at the Fermi level are averaged over about 0.1 eV.", "A label such as Sc1 counts that element's sites, in the structure's order.", "Our list of phases has no other structure of this formula, so none was compared."], "values": {"formation_energy_eV_per_atom": -0.933, "energy_above_hull_meV_per_atom": 9, "cohesive_energy_eV_per_atom": 5.24, "band_gap_eV": 0.0, "states_at_fermi_level_per_eV_per_atom": 0.68, "unenhanced_sommerfeld_coefficient_mJ_per_K2_per_mol_of_atoms": 1.61, "density_g_per_cm3": 4.59, "volume_Å3_per_atom": 19.97, "magnetic_order": "none", "formation_energy_with_spin_orbit_eV_per_atom": -0.932, "band_gap_with_spin_orbit_eV": 0.0, "states_at_fermi_level_with_spin_orbit_per_eV_per_atom": 0.68, "dimensions_of_bonding": 3, "is_polar": false, "nearest_neighbours_Å": {"Sc–C": 2.2, "Sc–Ge": 2.87, "Sc–Sb": 2.9}, "neighbours": {"Sc1": "1 C at 2.31 Å, 3 Ge (1 at 2.87 and 2 at 3.13 Å), 2 Sb at 3.12 Å and 4 Sc at 3.22 Å", "Sc2": "1 C at 2.27 Å, 3 Sb (1 at 2.90 and 2 at 3.11 Å), 2 Ge at 3.11 Å and 4 Sc at 3.13 Å", "Sc3": "2 C at 2.20 Å (180° apart), 2 Ge at 2.98 Å, 2 Sb at 3.05 Å and 8 Sc (4 at 3.11, 2 at 3.13 and 2 at 3.22 Å)", "Ge": "9 Sc at 2.87 to 3.13 Å", "C": "6 Sc (4 at 2.20, 1 at 2.27 and 1 at 2.31 Å) [CSc₆ octahedron]", "Sb": "9 Sc at 2.90 to 3.12 Å"}, "lowest_mixture_of_other_formulas": [{"formula": "Sc4Ge2C", "space_group": "I4/mmm", "share_of_atoms": 0.5, "formation_energy_eV_per_atom": -0.89, "structure_is_from": "OQMD"}, {"formula": "Sc4CSb2", "space_group": "I4/mmm", "share_of_atoms": 0.5, "formation_energy_eV_per_atom": -0.993, "structure_is_from": "OQMD"}], "energy_above_that_mixture_meV_per_atom": 9}, "structure": {"cell": {"a": 6.213, "b": 14.466, "c": 6.222}, "sites": [["Sc", "4c", 0, 0.0873, 0.25], ["Sc", "4c", 0, 0.4038, 0.25], ["Sc", "8d", 0.25, 0.25, 0], ["Ge", "4c", 0, 0.8886, 0.25], ["C", "4c", 0, 0.2468, 0.25], ["Sb", "4c", 0, 0.604, 0.25]], "relaxed_in": "r²SCAN", "before_relaxation": {"source": "a calculated one from the Alexandria database", "space_group": "Cmcm", "cell": {"a": 6.234, "b": 14.522, "c": 6.238}, "sites": [["Sc", "4c", 0, 0.0877, 0.25], ["Sc", "4c", 0, 0.4035, 0.25], ["Sc", "8d", 0.25, 0.25, 0], ["Ge", "4c", 0, 0.8887, 0.25], ["C", "4c", 0, 0.2466, 0.25], ["Sb", "4c", 0, 0.6038, 0.25]]}}, "notes_on_the_results": {"notes": ["The formation energy is relative to hcp Sc (ferromagnetic in r²SCAN, unlike the real metal; the moments lower that metal by about 40 meV per Sc atom), diamond Ge, graphite and rhombohedral Sb.", "No lower state came from starting with parallel or opposed spins."]}, "run_times": {"relaxation_and_ground_state": ["The learned potential PET-MAD, first guess at the structure, which DFT may not use (14 atoms): 13 s on 4 vCPUs (Intel Xeon).", "r²SCAN single point, 8 runs (14 atoms): from 14 s (120 k-points, light settings) to 39 s (120 k-points, spin-polarised, light settings) on 4 vCPUs (AMD EPYC), summing to 4.2 min.", "r²SCAN single point, 3 runs: from 13 s (14 atoms, 320 k-points) to 24 s (28 atoms, 60 k-points, spin-polarised, light settings) on 16 vCPUs (AMD EPYC), summing to 60 s.", "r²SCAN relaxation (14 atoms, 144 k-points, 5 steps): 12 s on 16 vCPUs (AMD EPYC).", "r²SCAN single point with band energies (14 atoms, 160 k-points, bands at 166 k-points): 24 s on 16 vCPUs (AMD EPYC).", "r²SCAN single point with density of states (14 atoms, 72 k-points, 576-point k-mesh for the density of states): 12 s on 16 vCPUs (AMD EPYC).", "r²SCAN+SOC single point with density of states (14 atoms, 72 k-points, 576-point k-mesh for the density of states): 49 s on 16 vCPUs (Intel Xeon).", "Together these used 60 vCPU-minutes."]}}